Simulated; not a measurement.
{"series": "Loss of an alkene from NHiPr in Si(NHiPr)Z3, in the gas", "what_changes": "the ligand Z, which stays", "about": "These values are gathered from the members' own records, and the series may have further members that aren't given here. A pair of members is compared in the methods that have both. The methods disagree on it if two put it in opposite orders, each by more than any stated margin, and it's otherwise too close to tell if one is within that margin. Signs are counted likewise. A percentage is null where the mean size is within the margin. Agreement between methods doesn't show that they're right.", "quantities": [{"quantity": "the reaction's enthalpy at 298 K, in kJ/mol", "methods_and_checks": ["Single points, in Gaussian bases, on PBE0-D3(BJ) structures, with shared vibrational and spin–orbit terms. CCSD(T) is in a triple-zeta basis, with MP2's correction to quadruple zeta. A member may never have been made. The check that follows covers only the members that are marked as within it. On 16 measured enthalpies of reductive elimination (of H2, CH4, SiH4 or a halogen, mostly from groups 13 and 14), ωB97M-V is off by a mean of 11 kJ/mol (3.7%), and passes the marks that were set beforehand."], "members": [{"member": "SiH3(NHiPr) (Z = H)", "ωB97M-V": 66.0, "PBE0-D3(BJ)": 76.7, "r²SCAN-D4": 68.0, "ωB97M(2)": 68.4, "CCSD(T)": 63.9}, {"member": "SiMe3(NHiPr) (Z = Me)", "ωB97M-V": 66.5, "PBE0-D3(BJ)": 76.6, "r²SCAN-D4": 67.5, "ωB97M(2)": 68.4, "CCSD(T)": 64.4}, {"member": "SiF3(NHiPr) (Z = F)", "ωB97M-V": 67.2, "PBE0-D3(BJ)": 77.7, "r²SCAN-D4": 68.9, "ωB97M(2)": 69.3, "CCSD(T)": 64.5}, {"member": "SiCl3(NHiPr) (Z = Cl)", "ωB97M-V": 73.1, "PBE0-D3(BJ)": 83.7, "r²SCAN-D4": 74.2, "ωB97M(2)": 75.9, "CCSD(T)": 71.4}, {"member": "Si(NHiPr)(NMe2)3 (Z = NMe2, dimethylamido)", "ωB97M-V": 71.6, "PBE0-D3(BJ)": 80.6, "r²SCAN-D4": 71.7, "ωB97M(2)": 72.9, "CCSD(T)": 68.8}, {"member": "Si(NHiPr)(OMe)3 (Z = OMe, methoxo)", "ωB97M-V": 68.5, "PBE0-D3(BJ)": 78.5, "r²SCAN-D4": 69.7, "ωB97M(2)": 70.5, "CCSD(T)": 66.2}], "agreement": {"margin": 4.0, "all methods": {"on_each_member's_sign": {"agree": 6, "disagree": 0}, "on_each_pair's_order": {"agree": 4, "disagree": 0, "too_close_to_tell": 11}}, "PBE0-D3(BJ) against ωB97M-V": {"on_each_member's_sign": {"agree": 6, "disagree": 0}, "on_each_pair's_order": {"agree": 4, "disagree": 0, "too_close_to_tell": 11}, "mean_difference": 10.2, "mean_absolute_difference_as_percent_of_the_mean_size": 14.7, "mean_absolute_difference_in_changes_between_members_as_percent_of_their_mean_size": null}, "r²SCAN-D4 against ωB97M-V": {"on_each_member's_sign": {"agree": 6, "disagree": 0}, "on_each_pair's_order": {"agree": 5, "disagree": 0, "too_close_to_tell": 10}, "mean_difference": 1.18, "mean_absolute_difference_as_percent_of_the_mean_size": 1.7, "mean_absolute_difference_in_changes_between_members_as_percent_of_their_mean_size": null}, "ωB97M(2) against ωB97M-V": {"on_each_member's_sign": {"agree": 6, "disagree": 0}, "on_each_pair's_order": {"agree": 6, "disagree": 0, "too_close_to_tell": 9}, "mean_difference": 2.08, "mean_absolute_difference_as_percent_of_the_mean_size": 3.0, "mean_absolute_difference_in_changes_between_members_as_percent_of_their_mean_size": null}, "CCSD(T) against ωB97M-V": {"on_each_member's_sign": {"agree": 6, "disagree": 0}, "on_each_pair's_order": {"agree": 7, "disagree": 0, "too_close_to_tell": 8}, "mean_difference": -2.28, "mean_absolute_difference_as_percent_of_the_mean_size": 3.3, "mean_absolute_difference_in_changes_between_members_as_percent_of_their_mean_size": null}}}, {"quantity": "the saddle point's enthalpy over the separate reactants at 298 K, in kJ/mol", "methods_and_checks": ["Single points, in Gaussian bases, on PBE0-D3(BJ) structures, with shared vibrational and spin–orbit terms. CCSD(T) is in a triple-zeta basis, with MP2's correction to quadruple zeta. A member may never have been made. The check that follows covers only the members that are marked as within it. A check on 9 measured activation energies (of β-hydride elimination from alkyls of B, Al and Ga, and of the decay of SiH4, Si2H6 and GeH4) missed its marks, as only 5 gave a saddle in PBE0. With ωB97M-V added for such saddles, 9 of the same cases give one, and ωB97M-V is off by a mean of 10 kJ/mol (6.3%), and most on Si2H6, whose saddle lies under its products. Its changes between like molecules are 83% off, and too few are clear for a verdict."], "members": [{"member": "SiH3(NHiPr) (Z = H)", "ωB97M-V": 297.4, "PBE0-D3(BJ)": 289.8, "r²SCAN-D4": 282.9, "ωB97M(2)": 300.1, "CCSD(T)": 299.2}, {"member": "SiMe3(NHiPr) (Z = Me)", "ωB97M-V": 286.0, "PBE0-D3(BJ)": 280.0, "r²SCAN-D4": 276.0, "ωB97M(2)": 288.8, "CCSD(T)": 288.8}, {"member": "SiF3(NHiPr) (Z = F)", "ωB97M-V": 295.6, "PBE0-D3(BJ)": 286.7, "r²SCAN-D4": 268.3, "ωB97M(2)": 301.1, "CCSD(T)": 302.7}, {"member": "SiCl3(NHiPr) (Z = Cl)", "ωB97M-V": 295.0, "PBE0-D3(BJ)": 285.2, "r²SCAN-D4": 266.6, "ωB97M(2)": 299.4, "CCSD(T)": 300.2}, {"member": "Si(NHiPr)(NMe2)3 (Z = NMe2, dimethylamido)", "ωB97M-V": 292.0, "PBE0-D3(BJ)": 288.3, "r²SCAN-D4": 284.2, "ωB97M(2)": 293.7, "CCSD(T)": 292.6}, {"member": "Si(NHiPr)(OMe)3 (Z = OMe, methoxo)", "ωB97M-V": 298.1, "PBE0-D3(BJ)": 292.7, "r²SCAN-D4": 288.9, "ωB97M(2)": 301.4, "CCSD(T)": 300.4}], "agreement": {"margin": 4.0, "all methods": {"on_each_member's_sign": {"agree": 6, "disagree": 0}, "on_each_pair's_order": {"agree": 3, "disagree": 4, "too_close_to_tell": 8}}, "PBE0-D3(BJ) against ωB97M-V": {"on_each_member's_sign": {"agree": 6, "disagree": 0}, "on_each_pair's_order": {"agree": 6, "disagree": 0, "too_close_to_tell": 9}, "mean_difference": -6.9, "mean_absolute_difference_as_percent_of_the_mean_size": 2.3, "mean_absolute_difference_in_changes_between_members_as_percent_of_their_mean_size": 55.1}, "r²SCAN-D4 against ωB97M-V": {"on_each_member's_sign": {"agree": 6, "disagree": 0}, "on_each_pair's_order": {"agree": 4, "disagree": 2, "too_close_to_tell": 9}, "mean_difference": -16.2, "mean_absolute_difference_as_percent_of_the_mean_size": 5.5, "mean_absolute_difference_in_changes_between_members_as_percent_of_their_mean_size": 209.3}, "ωB97M(2) against ωB97M-V": {"on_each_member's_sign": {"agree": 6, "disagree": 0}, "on_each_pair's_order": {"agree": 7, "disagree": 0, "too_close_to_tell": 8}, "mean_difference": 3.4, "mean_absolute_difference_as_percent_of_the_mean_size": 1.2, "mean_absolute_difference_in_changes_between_members_as_percent_of_their_mean_size": 31.8}, "CCSD(T) against ωB97M-V": {"on_each_member's_sign": {"agree": 6, "disagree": 0}, "on_each_pair's_order": {"agree": 6, "disagree": 0, "too_close_to_tell": 9}, "mean_difference": 3.3, "mean_absolute_difference_as_percent_of_the_mean_size": 1.1, "mean_absolute_difference_in_changes_between_members_as_percent_of_their_mean_size": 55.9}}}]}